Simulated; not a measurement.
{"formula": "BaAl4Te7", "space_group": "Pc", "property": "refractive index and optical absorption", "method": {"name": "r²SCAN+rVV10 by independent particles, moved to HSE06's gap, without excitons, local fields, phonons or spin–orbit coupling", "program": "dft", "known_error": "In our tests on 54 crystals with direct gaps over 1.2 eV, it missed the refractive index measured below the gap by 3% on average, while Abbe numbers were about a quarter too high, and absorption near the edge was often only half the measured."}, "notes": ["If p, d or f levels of Te form a band edge, spin–orbit coupling mixes them, which can brighten a weak or forbidden transition, though not one that parity forbids, and can shrink the spread between polarisations.", "The onsets share the error of HSE06's gap. In our tests on 150 semiconductors to which it gave 1 to 4 eV, HSE06 missed the measured gap by 0.3 eV on average, and was up to about 1 eV too narrow in ionic ones.", "The remaining notes are on the crystal's structure and ground state.", "The gap in r²SCAN+rVV10 is typically 20 to 30% too narrow, by our tests.", "With spin–orbit coupling a gap in r²SCAN+rVV10 is usually too narrow, so it needn't be nearer the real one than the gap without."], "caution": "Some of these results are doubtful; see the notes after them.", "structure": {"cell": {"a": 8.322, "b": 7.109, "c": 15.962, "beta": 121.34}, "sites": [["Ba", "2a", 0, 0.1745, 0], ["Al", "2a", 0.0797, 0.3385, 0.3267], ["Al", "2a", 0.33, 0.1393, 0.8243], ["Al", "2a", 0.5588, 0.3281, 0.308], ["Al", "2a", 0.5788, 0.487, 0.0493], ["Te", "2a", 0.0012, 0.0114, 0.78], ["Te", "2a", 0.2392, 0.4859, 0.7427], ["Te", "2a", 0.2533, 0.3973, 0.5125], ["Te", "2a", 0.4503, 0.0096, 0.2171], ["Te", "2a", 0.5817, 0.1333, 0.0108], ["Te", "2a", 0.7528, 0.4773, 0.7466], ["Te", "2a", 0.7918, 0.3413, 0.4964]], "relaxed_in": "r²SCAN+rVV10", "starting_structure": "a calculated one from the Open Quantum Materials Database"}, "values": {"refractive_index_at_long_wavelengths": 2.64, "electronic_permittivity": 6.98, "refractive_index_at_589_nm": 2.89, "refractive_index_at_589_nm_by_polarisation": {"along b": 2.87, "nearly perpendicular to the ab plane": 2.89, "at 3° from a": 2.92}, "birefringence_at_long_wavelengths": 0.041, "birefringence_at_589_nm": 0.056, "abbe_number": null, "onset_of_direct_absorption_at_1_per_μm_eV": 2.69, "onset_above_band_gap_eV": 0.32, "onset_of_direct_absorption_at_10_per_μm_eV": 3.27, "direct_absorption_at_589_nm_per_μm": 0, "efficiency_of_an_ideal_solar_cell_0.5_μm_thick_by_direct_absorption_percent": 8.9}, "ground_state": {"method": "r²SCAN+rVV10", "program": "dft", "energy_above_hull_meV_per_atom": 28, "magnetic_order": "none"}, "notes_on_the_results": {"notes": ["Every transition is moved up by 0.32 eV, which makes the least direct gap 2.37 eV, as in HSE06. That is also its band gap.", "The transition across r²SCAN+rVV10's least direct gap, at Γ, is weak: its Kane energy 2|p|²/m is 0.08 eV, as a mean over polarisations. The first transition at that point whose mean Kane energy is 1 eV or more lies 0.46 eV higher.", "Direct absorption that is under 1 per μm, but can still matter in a thick piece, begins at the least direct gap of 2.37 eV.", "Some polarisation reaches 1 per μm at 2.62 eV, and at 2.86 eV all of them do, a spread of 0.23 eV. The first polarisation lies at 6° from a and the last nearly perpendicular to the ab plane, 89° apart.", "Up to 9 eV, the mean ε₂, smoothed by 0.1 eV, has a peak of 14 at 5.0 eV.", "The mean index rises by 0.2533 from 656 to 486 nm, for an Abbe number of 7.5, which doesn't count, since the crystal absorbs at or near those wavelengths.", "Sunlight (AM1.5G) offers 7.9 mA/cm² above the band gap of 2.37 eV, of which a film 500 nm thick on a mirror, with no reflection at its front, absorbs 4.7. With only the radiative loss of a perfect absorber with that gap, a film's efficiency would be 8.9%.", "Spin–orbit coupling, which is left out, narrows the least direct gap by 0.21 eV, and may move the onsets by as much.", "The remaining notes are on the crystal's structure and ground state.", "The ground state's band edges weren't searched for again with spin–orbit coupling, so its gap with that may be too wide."]}, "run_times": {"this_property": ["HSE06 single point with band energies (24 atoms, 12 k-points, bands at 6 k-points): 30 s on 32 vCPUs (AMD EPYC).", "r²SCAN+rVV10 single point with independent-particle optics (24 atoms, 24 k-points, 12-point k-mesh for the optics, 282 bands, k·p interpolation between the k-points): 60 s on 16 vCPUs (AMD EPYC).", "r²SCAN+rVV10 single point with independent-particle optics (24 atoms, 24 k-points, 1 k-point for the optics, 58 empty bands): 36 s on 16 vCPUs (AMD EPYC).", "Together these used 42 vCPU-minutes."]}}